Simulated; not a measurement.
{"step": "CHC* → C2* + H*", "face": "Al₃Ti(110)", "about": "Part of a network of reactions for the thermal atomic layer deposition of Al3Ti on itself. The slab was cut from the crystal at rev-vdW-DF2's lattice (a = 3.833, c = 8.610 Å), and is 8.1 Å thick, with its lowest 57% of atoms held and Al outermost. In rev-vdW-DF2 it had the lowest surface energy of 23 endings of 9 low-index faces that aren't polar, each in its smallest cell, at chemical potentials midway between those of the film's equilibria with its two neighbouring solids. In rev-vdW-DF2's tests of this slab with Cl, CO and an adatom, a finer k-mesh than the energies' moved an energy of adsorption by up to 0.03 eV (1.9%), a wider cell (where the site was the same) by 0.007 eV (0.5%), and more held layers by 0.07 eV (4.5%), where the percentages are of those energies' mean size.", "method": "Plane-wave PAW DFT in our DFT code. rev-vdW-DF2 made the structures and vibrations, from starts that learned potentials proposed, and r²SCAN+rVV10, optB88-vdW and RPBE are single points on those structures. optB88-vdW is close kin to rev-vdW-DF2, so their agreement shows little, and RPBE has no dispersion, so it binds large fragments too weakly. A star marks what is adsorbed. Each fragment is alone in its cell on a clean face, where a film that grows is crowded and rough. Energies are electronic, with no zero-point energy unless they say so. The slab is Al66Ti18, with its lowest 48 atoms held, in a cell of 1.40 nm² by 22.5 Å, with a dipole correction. Its k-mesh is 2×2 shifted for structures and 3×3 shifted for energies, which are extrapolated from a Gaussian smearing of 0.2 eV. Each energy had a search for lower electronic states. rev-vdW-DF2's also tested for a magnet, and the other methods have spin only where it found one. Wavenumbers are with the slab held still, so by the reduced mass the stretch of a bond to one of its atoms is too low, by up to about half where that atom is much the lighter. Reactants and products are each at their lowest found, and apart, from runs that aren't among those timed here. Atoms count as bonded within 1.22 times the sum of their covalent radii plus 0.1 Å, and hollows of different stacking aren't told apart.", "search": "The learned potential PET-MAD began 18 scans and 40 guesses with the bonds half made, and refined the lowest, which it also tried at 24 other places. Another learned potential climbed from 32 copies of the lowest tops. DFT tried 1 of the lowest paths, and a lower one may exist. Moves between sites and conformers are taken to be faster than the step. One calculator jumped between all these structures, which is the likely cause of any warning on its trajectory's energy.", "known_errors": ["Against 15 barriers of small molecules on Ru, Rh, Ir and NiAl, derived from measurements (three are those of functionals that match molecular beams, one of them RPBE), the mean absolute error was 0.41 eV (46% of the mean size) in rev-vdW-DF2, 0.50 (55%) in r²SCAN+rVV10, 0.35 (39%) in optB88-vdW and 0.16 (18%) in RPBE. On average rev-vdW-DF2 put the 7 from the gas 0.56 eV (77%) too low, the 5 splittings on the surface 0.29 eV (31%) too low and the 3 recombinations 0.28 eV (22%) too high. In rev-vdW-DF2, 29 differences between them of over 0.2 eV (0.87 on average) were 58% off, and 86% had the right sign. So rev-vdW-DF2 missed our pass mark (0.2 eV and 25%, with differences under 50% off and 85% right in sign). RPBE met it. Trends between faces are barely tested. No measured case had a halogen, a precursor or a large ligand, or was on Mo or a silicide.", "A random 162 steps were searched again on PET-MAD alone, about three times as hard and from another seed. In rev-vdW-DF2 its top was over 0.1 eV lower (about 14% of a typical barrier) in 24, and that much higher in 11. Only 10 of the lower ones were converged saddles that lead to the products, and those were at most 0.5 eV lower.", "As a test of the program alone, VASP made r²SCAN+rVV10 single points on the same structures for 1099 steps of smaller fragments without spin. Its barriers differed from our DFT code's by a mean 0.004 eV (0.6% of their mean size), and by at most 0.03."], "outcome": "The top is a saddle that was converged on DFT's forces, with a negative curvature along its mode. DFT relaxations from its two sides gave the structures before and after it. Those could stop at 0.05 eV/Å, so either may be a shelf and no true minimum.", "top_above_the_reactants_eV": {"rev-vdW-DF2": 1.13, "r²SCAN+rVV10": 1.21, "optB88-vdW": 1.1, "RPBE": 1.1, "range": "0.11 eV, 10% of their mean size (0.11 eV without RPBE)"}, "reaction_energy_eV": {"rev-vdW-DF2": 0.48, "r²SCAN+rVV10": 0.54, "optB88-vdW": 0.47, "RPBE": 0.53, "range": "0.07 eV, 14% of their mean size (0.07 eV without RPBE)", "signs": "agree"}, "rates": {"about": "By transition-state theory, at kT/h over the highest in free energy of the top and the two sides, with no tunnelling, diffusion or count of equivalent paths. Where two fragments meet, a constant is per site, and is to be multiplied by both coverages. The adsorbate's atoms vibrate harmonically on a rigid slab, with imaginary modes and those under 50 cm⁻¹ raised to that, which understates the entropy of what is loosely bound.", "°C": [200, 300, 400], "forward": {"rev-vdW-DF2_zero_point_change_to_the_top_eV": -0.15, "rev-vdW-DF2_prefactor_over_the_top_at_300_°C_per_s": "1.4e+13", "log10_rate_constant_per_s": {"rev-vdW-DF2": [2.6, 4.5, 5.9], "r²SCAN+rVV10": [1.8, 3.8, 5.3], "optB88-vdW": [3.0, 4.9, 6.2], "RPBE": [3.0, 4.8, 6.1], "range": [1.2, 1.1, 0.9], "range_without_RPBE": [1.2, 1.1, 0.9]}}, "backward": {"rev-vdW-DF2_zero_point_change_to_the_top_eV": -0.03, "rev-vdW-DF2_prefactor_over_the_top_at_300_°C_per_s": "1.2e+13", "log10_rate_constant_per_s": {"rev-vdW-DF2": [6.4, 7.6, 8.5], "r²SCAN+rVV10": [6.2, 7.4, 8.3], "optB88-vdW": [6.6, 7.8, 8.6], "RPBE": [7.2, 8.3, 9.0], "range": [1.0, 0.9, 0.7], "range_without_RPBE": [0.4, 0.4, 0.3]}}}, "in_rev-vdW-DF2": {"apart": {"CHC*": "C to 3 Al and 1 Ti; C to 2 Al and 1 Ti", "C2*": "C to 2 Al and 1 Ti (×2)", "H*": "H to 2 Al and 1 Ti"}, "along_the_path": {"before": {"eV_against_the_top_on_the_structures_mesh": -0.99, "parting_C2–H3_Å": 1.11, "bonded": "C to 2 Al and 1 Ti (×2)"}, "top": {"eV_against_the_top_on_the_structures_mesh": 0.0, "parting_C2–H3_Å": 1.83, "bonded": "C to 2 Al and 1 Ti (×2); H to 1 Al"}, "after": {"eV_against_the_top_on_the_structures_mesh": -0.44, "parting_C2–H3_Å": 2.64, "bonded": "C to 2 Al and 1 Ti; C to 1 Al and 1 Ti; H to 2 Al"}}, "at_the_top": {"bonds_to_the_slab_Å": {"C1–Al(s)": [2.0, 2.03], "C1–Ti(s)": [2.22], "C2–Al(s)": [1.98, 2.51], "C2–Ti(s)": [2.23], "H3–Al(s)": [1.67]}, "own_bonds_Å": {"C1–C2": 1.36}, "bader_charge_e": -3.02, "bader_charges_e": {"C1": -1.48, "C2": -1.02, "H3": -0.53}, "work_function_eV": {"clean": 4.3, "with_it": 4.47}, "d_band_centre_of_the_bonded_atoms_when_clean_eV": 1.23, "largest_move_of_a_slab_atom_Å": 0.19, "wavenumbers_cm-1": "737i 226 345 382 411 454 599 1293 1515", "structure_Å": "C1 0.00 0.00 0.71; C2 0.31 -1.32 0.80; H3 -0.99 -2.32 1.60; Ti(s) -0.06 -0.83 -1.35; Al(s) 1.38 1.36 0.12; Al(s) -1.44 1.25 0.12; Al(s) -1.49 -2.93 0.13; Al(s) 1.36 -2.86 0.13"}}, "run_times": ["a search for a fragment's poses with the learned potential PET-MAD (87 atoms): 160 s on 16 vCPUs (AMD EPYC).", "a search for a step's saddles with the learned potential PET-MAD (87 atoms): 893 s on 16 vCPUs (AMD EPYC).", "rev-vdW-DF2 search for a saddle and its ends in our DFT code, with the learned potential PET-MAD choosing the steps (87 atoms): 282 s on 16 vCPUs (AMD EPYC).", "rev-vdW-DF2 relaxation of a slab in our DFT code (84 atoms): 22 s on 16 vCPUs (AMD EPYC).", "rev-vdW-DF2 single point on a slab in our DFT code, with a search for lower electronic states, 3 runs (84 to 87 atoms): 23 to 285 s each on 16 vCPUs (AMD EPYC).", "r²SCAN+rVV10 single point on a slab in our DFT code, with a search for lower electronic states, 2 runs (84 to 87 atoms): 110 to 194 s each on 16 vCPUs (AMD EPYC).", "optB88-vdW single point on a slab in our DFT code, with a search for lower electronic states, 2 runs (84 to 87 atoms): 32 to 43 s each on 16 vCPUs (AMD EPYC).", "RPBE single point on a slab in our DFT code, with a search for lower electronic states, 2 runs (84 to 87 atoms): 31 to 73 s each on 16 vCPUs (AMD EPYC, Intel Xeon).", "searches for saddles and their ends with a learned potential, and not DFT (87 atoms): 22 s on one shared H100.", "rev-vdW-DF2 force constants of an adsorbate by finite differences in our DFT code (87 atoms): 618 s on 16 vCPUs (Intel Xeon)."]}